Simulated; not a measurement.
{"formula": "Ag2CdSiTe3Se", "space_group": "Cm", "property": "quasiparticle band gap", "method": {"name": "G₀W₀ from r²SCAN, without phonons or spin–orbit coupling, but for the values that name the coupling", "program": "dft", "known_error": "In our tests on 16 compounds of silver, whose filled d levels lie near the valence top, G₀W₀ from r²SCAN was 0.2 eV narrower than the measured gap on average."}, "notes": ["Those differ slightly, which adds to the error of any difference between the runs, and can by itself fail a check.", "For the gap with spin–orbit coupling, each band edge is moved as the coupling moves it in r²SCAN.", "The DFT code gives the quasiparticle levels, and our own scripts extrapolate them in plane waves and k-points and interpolate them onto a denser mesh of k-points.", "Coordinates of k are in the reciprocal axes of the conventional cell."], "caution": "Some of these results are doubtful; see the notes after them.", "structure": {"cell": {"a": 8.649, "b": 8.768, "c": 7.509, "beta": 124.24}, "sites": [["Ag", "4b", 0, 0.2339, 0], ["Cd", "2a", 0.508, 0, 0.4807], ["Si", "2a", 0.0165, 0, 0.4788], ["Te", "2a", 0.6615, 0, 0.2288], ["Te", "4b", 0.1205, 0.2275, 0.7269], ["Se", "2a", 0.1258, 0, 0.262]], "relaxed_in": "r²SCAN+rVV10", "starting_structure": "a calculated one from the Open Quantum Materials Database"}, "values": {"band_gap_eV": 1.25, "gap_type": "direct, or nearly so", "valence_top_at": "Γ", "conduction_bottom_at": "Γ", "least_direct_gap_eV": 1.25, "numerical_error_eV": 0.07, "quasiparticle_weight_at_valence_top": 0.76, "quasiparticle_weight_at_conduction_bottom": 0.78, "gap_between_the_same_states_in_r²SCAN_eV": 0.71, "gap_between_the_same_states_with_bare_exchange_eV": 6.1, "band_gap_with_spin_orbit_eV": 1.14, "gap_type_with_spin_orbit": "direct", "least_direct_gap_with_spin_orbit_eV": 1.14}, "ground_state": {"method": "r²SCAN+rVV10", "program": "dft", "energy_above_hull_meV_per_atom": 41, "band_gap_eV": 0.68, "band_gap_with_spin_orbit_eV": 0.56, "magnetic_order": "none"}, "notes_on_the_results": {"notes": ["G₀W₀ starts from r²SCAN without rVV10, whose gap on this structure is 0.71 eV.", "Other k-points, in another valley or along a flat band, lie so near an edge in energy that whether the gap is direct is too close to tell. Taken at face value, the valence band is 0.04 eV lower at the zone-boundary point k = (1, 0, −0.5) than at Γ.", "On 72 k-points, with the screening and the empty bands cut off at 100 eV, G₀W₀'s gap is an unconverged 1.14 eV. Extrapolating the mesh, from 32 and 72 points, changes that by +0.04 eV. Extrapolating the basis, by runs with harder PAW files and cutoffs of up to 260 eV on a coarser mesh, and by a remainder that is fitted to higher cutoffs in small cells, changes it by +0.07 eV. The numerical error is about ±0.07 eV, mostly from the basis."]}, "run_times": {"this_property": ["G₀W₀@r²SCAN quasiparticle energies with their ground state, 2 runs (8 atoms, 597 bands, 100 eV screening cutoff): 12 s (2 k-points) and 47 s (16 k-points) on 4 vCPUs (AMD EPYC).", "G₀W₀@r²SCAN quasiparticle energies with their ground state (8 atoms, 32 k-points, 597 bands, 100 eV screening cutoff): 36 s on 16 vCPUs (AMD EPYC).", "G₀W₀@r²SCAN quasiparticle energies with their ground state (8 atoms, 72 k-points, 597 bands, 100 eV screening cutoff): 86 s on 60 vCPUs (Intel Xeon).", "G₀W₀@r²SCAN quasiparticle energies with their ground state, 2 runs (8 atoms, 2 k-points): 57 s (638 bands, 105 eV screening cutoff) and 2.3 min (1,196 bands, 165 eV screening cutoff) on 4 vCPUs (AMD EPYC).", "G₀W₀@r²SCAN quasiparticle energies with their ground state (8 atoms, 2 k-points, 2,304 bands, 260 eV screening cutoff): 2.8 min on 16 vCPUs (AMD EPYC).", "r²SCAN+rVV10 single point with band energies, 3 runs (8 atoms, 100 k-points): from 16 s (bands at 2 k-points) to 19 s (bands at 20 k-points) on 4 vCPUs, summing to 53 s.", "r²SCAN single point, 2 runs (8 atoms): 8 s (36 k-points) and 24 s (180 k-points) on 4 vCPUs (AMD EPYC).", "r²SCAN single point with band energies (8 atoms, 100 k-points, bands at 178 k-points): 10 s on 16 vCPUs (AMD EPYC).", "r²SCAN single point with band energies, 3 runs (8 atoms, 100 k-points): from 13 s (bands at 2 k-points) to 18 s (bands at 29 k-points) on 4 vCPUs, summing to 48 s.", "r²SCAN+SOC single point with band energies (8 atoms, 75 k-points, with a search for the band edges over many further k-points): 47 s on 4 vCPUs (AMD EPYC 9R45).", "Together these used 2.9 vCPU-hours."]}}